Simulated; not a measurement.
{"subject": "Diffusion of one Fe adatom at a close-packed step of Mo(110)", "series": ["Adatoms at a close-packed step of Mo(110), in which the adatom changes", "Fe adatoms at a close-packed step of metals' bcc (110) faces, in which the substrate's metal changes"], "substrate": "The cell has Mo₈₀ and one adatom, in 10.89 × 11.76 Å at 90°, and is 24.7 Å high. It was cut from the bcc crystal (a = 3.143 Å in r²SCAN+rVV10), with close-packed rows along x, and its lowest 40 atoms are held. The slab is the vicinal (5 4 1) face, whose straight steps have no kinks and lie only four or five rows apart. The clean slab was relaxed in each semilocal method, also from one random shake, which found nothing lower by over 0.02 eV. No other reconstruction was tried, whatever the real face does.", "method": {"r²SCAN+rVV10": "Plane-wave PAW in the DFT code, with a cutoff of 510 eV (the middle of a smooth one), 3 × 3 k-points centred on Γ, Gaussian smearing of 0.15 eV extrapolated to zero, and a dipole correction. Spin is collinear, with a free moment. Each site and saddle is converged to 0.03 eV/Å on DFT's own forces, and each saddle's DFT curvature along its path is negative or nearly zero, unless a doubt says otherwise. Forces had an SCF tolerance of 1e-6 eV an atom, which is looser than the default. Each energy had the default, and the program's search for lower electronic states. In a magnetic slab that search keeps the order of the slab's moments.", "PBEsol": "Converged in the same way at its own lattice constant (-0.4%), with a cutoff of 420 eV. Its points began at r²SCAN+rVV10's, and it had no search of its own for other sites or paths.", "RPBE": "Converged in the same way at its own lattice constant (+1.0%), with a cutoff of 420 eV. r²SCAN+rVV10's points didn't give its barriers, so it had a search of its own, from those paths.", "search": "The learned potential PET-OMat-S v1.0.0, corrected to this case's 47 r²SCAN+rVV10 points, proposed the structures. From 25 unlike places it found 4 sites and traced 5 paths between sites, and 2 exchanges with one surface atom, of which DFT followed the lowest if it came within about 0.6 eV of the hops. Every energy here is DFT's, but which sites a saddle joins, and the stability of each point in other directions, rest on that corrected potential.", "left_out": "The energies have no zero-point or thermal part, and no spin–orbit coupling. The cell is neutral, and the surface has no defects but those named."}, "known_errors": ["Against 5 measured barriers along steps, r²SCAN+rVV10's median error is 35% (0.27 eV), and against 10 measured Ehrlich–Schwoebel barriers it is 0.15 eV (120% of their mean size), with 0.68 eV the worst. PBEsol's are 39% and 136%, and RPBE's 30% and 98%. Always guessing the median measured value would err by 18% and 0.05 eV (44%), so both miss our marks. It was noticed afterwards that one measured descent probably counts from a trap at the step's brink. Counted so, r²SCAN+rVV10's median error falls to 0.10 eV (85%), which still misses. Real steps have kinks, at which descent can be easier. On flat faces, mostly of metals, r²SCAN+rVV10's barriers have a median error of 26% against 87 measurements, which misses our mark of 20%.", "Against 26 measured adsorption energies of metal atoms, nearly all on metals, r²SCAN+rVV10's median error is 26% (0.53 eV; always guessing the measured median gives 15%), and it binds too strongly in 21. That misses our mark of 10%.", "A harder search from other starts, begun on another potential, was made for 7 random cases of this sort (1 slower one had not ended, and may do worse). It changed none of 27 barriers by over 0.03 eV, and 1 more had a value in only one of the searches. Rearranged structures are only met by chance, and it met one over 0.1 eV below the usual search's lowest in none of those cases.", "In 4 random cases at steps, one more layer with a finer k-mesh and more vacuum changed barriers by a mean of 0.02 eV (4% of their mean size) and at most 0.05 eV, and adsorption energies by a mean of 0.01 eV (1% or less of their mean size) and at most 0.01 eV. It changed one case's Ehrlich–Schwoebel barriers by more, from +0.09 to -0.06 eV by a hop, and from -0.07 to -0.16 by exchange. Wider terraces weren't tried. "], "meanings": "An adsorption energy is from the clean slab and the free atom, and is negative where the atom binds. The terrace's hop runs along the step, between the first and second rows behind the edge's own. A barrier for descending counts from the lowest site at the brink, or from the terrace's if the brink has none. An Ehrlich–Schwoebel barrier is the descent's saddle less that of the terrace's hop. In an exchange the adatom takes the place of an atom of the edge, and pushes it out to the step's foot. Exchange on the terrace and along the foot isn't covered, though on some (100) faces it is the terrace's easier move.", "doubts": ["Some of these results are doubtful; see the notes after them."], "energies_eV": {"barrier for hopping on the terrace": {"r²SCAN+rVV10": 0.417, "PBEsol": 0.489, "RPBE": 0.408}, "barrier for hopping along the step's foot": {"r²SCAN+rVV10": 0.513, "PBEsol": 0.504, "RPBE": 0.452}, "barrier for descending by a hop": {"r²SCAN+rVV10": 0.994, "PBEsol": 1.03, "RPBE": 0.854}, "Ehrlich–Schwoebel barrier, by a hop": {"r²SCAN+rVV10": 0.84, "PBEsol": 0.811, "RPBE": 0.693}, "barrier for descending by exchange": {"r²SCAN+rVV10": 0.95, "PBEsol": 0.744, "RPBE": 0.83}, "Ehrlich–Schwoebel barrier, by exchange": {"r²SCAN+rVV10": 0.796, "PBEsol": 0.525, "RPBE": 0.668}, "energy at the step's foot, from the terrace": {"r²SCAN+rVV10": -0.621, "PBEsol": -0.542, "RPBE": -0.466}, "adsorption energy at the step's foot": {"r²SCAN+rVV10": -4.789, "PBEsol": -5.402, "RPBE": -4.19}}, "agreement_between_methods": ["The barrier for hopping along the step's foot spans 0.061 eV among these 3 methods, or 12% of their mean size.", "The adsorption energy at the step's foot spans 1.212 eV among these 3 methods, or 25% of their mean size.", "Of descent by a hop and descent by exchange, descent by exchange is lower in r²SCAN+rVV10, PBEsol and RPBE.", "They agree on the sign of each energy that more than one of them gives."], "rates_per_second": {"about": "At 25, 100, 250 and 400 °C, for crossing one copy of that saddle from the site that its barrier counts from, by transition-state theory with no tunnelling or recrossing. Every method takes r²SCAN+rVV10's prefactors, which treat the adatom alone, on a held slab, as a quantum harmonic oscillator. The prefactors haven't been checked against measurements, and an error of 0.1 eV in a barrier changes a rate 49-fold at 25 °C and 5.6-fold at 400 °C.", "hopping on the terrace": {"prefactor": "1.8e12, 1.8e12, 1.8e12, 1.8e12 (from vibrations of 1.5, 4.3 and 6.1 THz at the site, and 3.7 and 5.9 THz across the saddle)", "r²SCAN+rVV10": "1.6e5, 4.2e6, 1.7e8, 1.4e9", "PBEsol": "9.9e3, 4.5e5, 3.5e7, 3.9e8", "RPBE": "2.3e5, 5.6e6, 2.1e8, 1.6e9", "fastest_over_slowest": "23, 12, 6, 4"}, "hopping along the step's foot": {"prefactor": "2.9e12, 2.9e12, 2.9e12, 2.9e12 (from vibrations of 2.9, 3.8 and 6.0 THz at the site, and 3.8 and 6.0 THz across the saddle)", "r²SCAN+rVV10": "6.3e3, 3.5e5, 3.3e7, 4.2e8", "PBEsol": "8.9e3, 4.6e5, 4.1e7, 4.9e8", "RPBE": "6.7e4, 2.3e6, 1.3e8, 1.2e9", "fastest_over_slowest": "11, 6.7, 3.9, 2.9"}, "descending by a hop": {"prefactor": "3.2e12, 3.2e12, 3.2e12, 3.2e12 (from vibrations of 2.0, 3.9 and 5.9 THz at the site, and 2.8 and 5.1 THz across the saddle)", "r²SCAN+rVV10": "5.1e-5, 1.2e-1, 8.5e2, 1.1e5", "PBEsol": "1.3e-5, 3.9e-2, 3.8e2, 6.2e4", "RPBE": "1.2e-2, 9.4e0, 1.9e4, 1.3e6", "fastest_over_slowest": "9.4e2, 2.4e2, 50, 21"}, "descending by exchange": {"prefactor": "1.8e12, 1.8e12, 1.8e12, 1.8e12 (assumed to be that for hopping on the terrace, so these rates may be tenfold off or more)", "r²SCAN+rVV10": "1.6e-4, 2.7e-1, 1.3e3, 1.4e5", "PBEsol": "4.8e-1, 1.6e2, 1.2e5, 4.9e6", "RPBE": "1.7e-2, 1.1e1, 1.8e4, 1.1e6", "fastest_over_slowest": "3.0e3, 6.1e2, 96, 35"}}, "sites_and_saddles_in_r²SCAN+rVV10": {"terrace site": {"nearest_neighbours_A": "1 Mo at 2.43, 1 Mo at 2.44, 1 Mo at 2.81, 1 Mo at 2.85", "distance_beyond_the_edge's_row_A": -3.78, "height_over_the_edge's_row_A": 1.94, "most_displaced_atom_of_the_slab": "Mo, by 0.08 Å", "adatom's_Bader_charge_e": -0.07, "adatom's_Hirshfeld_moment_muB": 3.0, "cell's_moment_muB": 1.36, "change_in_the_work_function_eV": -0.22, "atoms_around_the_adatom_A": "Fe 0.00 0.00 0.00; Mo 0.93 0.90 -2.06; Mo -0.89 -1.64 -1.57; Mo -1.80 0.89 -1.97; Mo 1.83 -1.58 -1.50; Mo 0.00 -0.80 -3.90"}, "saddle on the terrace": {"energy_over_the_terrace_site_eV": 0.417, "nearest_neighbours_A": "2 Mo at 2.42", "distance_beyond_the_edge's_row_A": -3.77, "height_over_the_edge's_row_A": 2.02, "most_displaced_atom_of_the_slab": "Mo, by 0.08 Å", "adatom's_Bader_charge_e": 0.0, "adatom's_Hirshfeld_moment_muB": 3.13, "cell's_moment_muB": 1.72, "change_in_the_work_function_eV": -0.24, "adatom's_rough_share_of_the_motion_along_the_path": 0.96, "atoms_around_the_adatom_A": "Fe 0.00 0.00 0.00; Mo -0.51 0.94 -2.17; Mo 0.49 -1.69 -1.67; Mo 2.21 0.85 -2.08; Mo -2.23 -1.57 -1.62; Mo 3.18 -1.62 -1.63; Mo -3.20 0.90 -2.10"}, "site at the brink": {"energy_over_the_terrace_site_eV": 0.263, "nearest_neighbours_A": "1 Mo at 2.44, 1 Mo at 2.47, 1 Mo at 2.67", "distance_beyond_the_edge's_row_A": -1.35, "height_over_the_edge's_row_A": 1.92, "most_displaced_atom_of_the_slab": "Mo, by 0.07 Å", "adatom's_Bader_charge_e": -0.06, "adatom's_Hirshfeld_moment_muB": 3.06, "cell's_moment_muB": 3.54, "change_in_the_work_function_eV": -0.16, "atoms_around_the_adatom_A": "Fe 0.00 0.00 0.00; Mo 1.12 0.80 -2.02; Mo -0.72 -1.72 -1.63; Mo -1.63 0.80 -1.96; Mo 1.98 -1.66 -1.57; Mo 0.13 -0.93 -3.86; Mo 0.16 3.28 -2.49; Mo -3.42 -1.69 -1.63"}, "saddle of the descent by a hop": {"energy_over_the_terrace_site_eV": 1.257, "nearest_neighbours_A": "1 Mo at 2.41, 1 Mo at 2.45", "distance_beyond_the_edge's_row_A": 0.88, "height_over_the_edge's_row_A": 1.8, "most_displaced_atom_of_the_slab": "Mo, by 0.08 Å", "adatom's_Bader_charge_e": -0.04, "adatom's_Hirshfeld_moment_muB": 3.16, "cell's_moment_muB": 3.41, "change_in_the_work_function_eV": -0.2, "adatom's_rough_share_of_the_motion_along_the_path": 0.99, "atoms_around_the_adatom_A": "Fe 0.00 0.00 0.00; Mo 1.38 0.52 -1.90; Mo -1.45 0.53 -1.90; Mo 0.39 2.99 -2.33; Mo 0.38 -1.26 -3.63; Mo -0.53 1.29 -4.16"}, "saddle of the descent by exchange": {"energy_over_the_terrace_site_eV": 1.213, "nearest_neighbours_A": "1 Mo at 2.33, 1 Mo at 2.49, 1 Mo at 2.50, 1 Mo at 2.77", "distance_beyond_the_edge's_row_A": -0.84, "height_over_the_edge's_row_A": 1.21, "most_displaced_atom_of_the_slab": "Mo, by 1.08 Å, with its neighbours 1 Fe at 2.33, 1 Mo at 2.34, 1 Mo at 2.66 Å", "adatom's_Bader_charge_e": -0.16, "adatom's_Hirshfeld_moment_muB": 2.9, "cell's_moment_muB": 3.41, "change_in_the_work_function_eV": -0.05, "adatom's_rough_share_of_the_motion_along_the_path": 0.38, "atoms_around_the_adatom_A": "Fe 0.00 0.00 0.00; Mo -0.35 -2.12 -0.92; Mo 1.44 1.47 -1.41; Mo -1.36 1.53 -1.43; Mo 2.37 -1.02 -1.01; Mo 0.43 -0.33 -3.17; Mo -3.05 -1.04 -1.05; Mo -2.25 -0.29 -3.23; Mo 1.45 -2.82 -2.75"}, "site at the step's foot": {"energy_over_the_terrace_site_eV": -0.621, "nearest_neighbours_A": "1 Mo at 2.42, 1 Mo at 2.65, 1 Mo at 2.72", "distance_beyond_the_edge's_row_A": 2.55, "height_over_the_edge's_row_A": -0.1, "most_displaced_atom_of_the_slab": "Mo, by 0.08 Å", "adatom's_Bader_charge_e": -0.04, "adatom's_Hirshfeld_moment_muB": 3.15, "cell's_moment_muB": 1.87, "change_in_the_work_function_eV": -0.06, "atoms_around_the_adatom_A": "Fe 0.00 0.00 0.00; Mo 0.80 0.75 -2.16; Mo -1.03 -1.77 -1.68; Mo -1.03 2.48 -0.37; Mo -1.96 0.73 -2.06; Mo 1.67 -1.75 -1.67; Mo 1.66 2.47 -0.37; Mo 3.51 0.74 -2.11; Mo -0.17 -0.93 -4.06; Mo -0.18 3.27 -2.61"}, "saddle along the step's foot": {"energy_over_the_terrace_site_eV": -0.108, "nearest_neighbours_A": "1 Mo at 2.41, 1 Mo at 2.56, 1 Mo at 2.67", "distance_beyond_the_edge's_row_A": 2.6, "height_over_the_edge's_row_A": -0.04, "most_displaced_atom_of_the_slab": "Mo, by 0.08 Å", "adatom's_Bader_charge_e": 0.04, "adatom's_Hirshfeld_moment_muB": 3.21, "cell's_moment_muB": 1.99, "change_in_the_work_function_eV": -0.07, "adatom's_rough_share_of_the_motion_along_the_path": 0.96, "atoms_around_the_adatom_A": "Fe 0.00 0.00 0.00; Mo -0.49 0.79 -2.22; Mo 0.47 -1.77 -1.78; Mo 0.46 2.59 -0.42; Mo 2.25 0.77 -2.12; Mo -2.23 -1.71 -1.74; Mo -2.24 2.53 -0.43; Mo -3.19 0.77 -2.14; Mo 3.18 -1.72 -1.76; Mo 3.15 2.56 -0.43"}}, "clean_surface": {"work_function_eV": {"r²SCAN+rVV10": 4.47, "PBEsol": 4.47, "RPBE": 4.2}, "largest_Hirshfeld_moment_of_an_atom_muB": {"r²SCAN+rVV10": 0.27, "PBEsol": 0.0, "RPBE": 0.0}}, "free_atom": {"moment_muB": {"r²SCAN+rVV10": 4.0, "PBEsol": 4.0, "RPBE": 4.0}}, "notes_on_the_results": {"doubts": ["The clean slab is magnetic in r²SCAN+rVV10 (up to 0.27 μB on an atom), but not in PBEsol and RPBE. That magnetism may be an error of the functional, which its values then carry."]}, "run_times": ["r²SCAN+rVV10 relaxation of a bulk metal in the DFT code (1 atoms): 9 s on 8 vCPUs (AMD EPYC).", "r²SCAN+rVV10 relaxation of a clean slab (80 atoms): 1,062 s on 16 vCPUs (AMD EPYC).", "search for sites and paths on the learned potential PET-OMat-S v1.0.0 (81 atoms): 206 s on 8 vCPUs (AMD EPYC).", "r²SCAN+rVV10 single points that steer the search in the DFT code, 8 runs (81 atoms): 1,144 to 3,766 s each on 16 vCPUs (AMD EPYC, AMD EPYC 9755, Intel Xeon).", "search for sites and paths on the learned potential PET-OMat-S v1.0.0, corrected to the DFT points so far, 6 runs (81 atoms): 169 to 1,221 s each on 8 vCPUs (AMD EPYC, Intel Xeon).", "r²SCAN+rVV10 points that settle a minimum, and its search for lower states, in the DFT code, 3 runs (81 atoms): 3,984 to 4,991 s each on 16 vCPUs (Intel Xeon).", "convergence of a site or saddle in the DFT code, with no result as it ran out of memory, 3 runs: 1,929 to 2,716 s each on 16 vCPUs (AMD EPYC, Intel Xeon).", "r²SCAN+rVV10 points that settle a saddle, and its search for lower states, in the DFT code, 3 runs (81 atoms): 1,223 to 11,468 s each on 32 vCPUs (AMD EPYC, Intel Xeon).", "r²SCAN+rVV10 points that settle a saddle, and its search for lower states, in the DFT code (81 atoms): 4,751 s on 16 vCPUs (Intel Xeon).", "r²SCAN+rVV10 single point of a clean slab, with the search for lower states, in the DFT code (80 atoms): 7,471 s on 16 vCPUs (Intel Xeon Platinum 8175M).", "r²SCAN+rVV10 states of a free atom in the DFT code (1 atoms): 74 s on 8 vCPUs (AMD EPYC).", "r²SCAN+rVV10 single points for the adatom's vibrations in the DFT code, 6 runs (81 atoms): 1,521 to 2,888 s each on 16 vCPUs (AMD EPYC, Intel Xeon).", "PBEsol relaxation of a bulk metal in the DFT code (1 atoms): 7 s on 8 vCPUs (AMD EPYC).", "PBEsol relaxation of a clean slab, 2 runs (80 atoms): 63 to 334 s each on 16 vCPUs (AMD EPYC).", "PBEsol single point of a clean slab, with the search for lower states, in the DFT code (80 atoms): 290 s on 16 vCPUs (AMD EPYC).", "PBEsol states of a free atom in the DFT code (1 atoms): 20 s on 8 vCPUs (AMD EPYC).", "PBEsol points that settle a minimum, and its search for lower states, in the DFT code, 3 runs (81 atoms): 871 to 1,057 s each on 16 vCPUs (Intel Xeon).", "PBEsol points that settle a saddle, and its search for lower states, in the DFT code, 4 runs (81 atoms): 632 to 2,530 s each on 16 vCPUs (AMD EPYC, Intel Xeon).", "RPBE relaxation of a bulk metal in the DFT code (1 atoms): 7 s on 8 vCPUs (AMD EPYC).", "RPBE relaxation of a clean slab, 2 runs (80 atoms): 54 to 359 s each on 16 vCPUs (AMD EPYC).", "RPBE single point of a clean slab, with the search for lower states, in the DFT code (80 atoms): 329 s on 16 vCPUs (AMD EPYC).", "RPBE states of a free atom in the DFT code (1 atoms): 76 s on 8 vCPUs (AMD EPYC).", "RPBE points that settle a minimum, and its search for lower states, in the DFT code, 3 runs (81 atoms): 761 to 1,413 s each on 16 vCPUs (Intel Xeon).", "RPBE points that settle a saddle, and its search for lower states, in the DFT code, 5 runs (81 atoms): 598 to 4,010 s each on 16 vCPUs (AMD EPYC, Intel Xeon).", "RPBE single points that steer the search in the DFT code, 2 runs (81 atoms): 207 to 290 s each on 16 vCPUs (AMD EPYC, Intel Xeon)."]}